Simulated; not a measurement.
{"formula": "RbCrV2O7", "space_group": "P2/c", "property": "relaxed structure and formation energy", "method": {"name": "r²SCAN+U (U = 1 eV on Cr and 1 eV on V)", "program": "dft", "known_error": "On oxides and halides with a U in our tests, it missed measured formation enthalpies by 0.03 eV per atom and volumes by 1% on average. Its competing phases and elements may have used one too. Put on one zero, their energies agreed within 0.13 meV per atom in nine of ten, but about one magnetic run in fifty ended in another state."}, "notes": ["A learned potential took the relaxation's first steps, and DFT finished it. No distortion of lower symmetry was looked for, except any that an order of spins or orbitals brings, so the crystal may be unstable against one.", "The hull is built from a list of measured and predicted phases of these elements, in the same method. Most of those were relaxed by a learned potential and then loosely by DFT, which in a few left the potential's cell as it was.", "The energies of the metals with a U, and of O₂, F₂ and Cl₂, each have a shift that is fitted to measured formation enthalpies.", "A label such as O1 counts that element's sites, in the structure's order.", "The formation energy is relative to bcc Rb, Cr's fitted energy, V's fitted energy and O₂'s fitted energy.", "Our list of phases has no other structure of this formula, so none was compared.", "In our tests on oxides, the gap in r²SCAN with a U missed measured ones by 0.5 eV on average, and was about as often too wide as too narrow.", "r²SCAN+U can choose the wrong magnetic order, or give one to a crystal that really has none."], "caution": "Some of these results are doubtful; see the notes after them.", "structure": {"cell": {"a": 8.411, "b": 4.868, "c": 6.865, "beta": 101.07}, "sites": [["Rb", "2e", 0, 0.3911, 0.25], ["Cr", "2b", 0.5, 0.5, 0], ["V", "4g", 0.3305, 0.0036, 0.1239], ["O", "2f", 0.5, 0.7144, 0.25], ["O", "4g", 0.1543, 0.1231, 0.6219], ["O", "4g", 0.2966, 0.3219, 0.0214], ["O", "4g", 0.3886, 0.1593, 0.3882]], "relaxed_in": "r²SCAN+U (U = 1 eV on Cr and 1 eV on V)", "before_relaxation": {"source": "a calculated one from the Materials Project", "space_group": "P2/c", "cell": {"a": 8.67, "b": 4.956, "c": 6.986, "beta": 101.25}, "sites": [["Rb", "2e", 0, 0.3896, 0.25], ["Cr", "2b", 0.5, 0.5, 0], ["V", "4g", 0.3332, 0.0034, 0.125], ["O", "2f", 0.5, 0.7166, 0.25], ["O", "4g", 0.1573, 0.1232, 0.6202], ["O", "4g", 0.299, 0.3218, 0.0216], ["O", "4g", 0.3893, 0.1583, 0.3886]]}}, "values": {"formation_energy_eV_per_atom": -2.395, "energy_above_hull_meV_per_atom": 4, "band_gap_eV": 1.87, "gap_is_direct": false, "least_direct_gap_eV": 1.89, "density_g_per_cm3": 4.23, "volume_Å3_per_atom": 12.54, "magnetic_order": "ferromagnetic", "kind_of_order_is_decided_in_this_method": false, "net_moment_μB_per_formula_unit": 3.0, "dimensions_of_bonding": 3, "is_polar": false, "nearest_neighbours_Å": {"V–O": 1.6, "Cr–O": 1.95, "Rb–O": 2.91}, "neighbours": {"Rb": "12 O at 2.91 to 3.42 Å [distorted RbO₁₂ anticuboctahedron]", "Cr": "6 O (2 at 1.95, 2 at 1.99 and 2 at 2.01 Å) [CrO₆ octahedron, angles 80 to 100°]", "V": "6 O (2 at 1.60 to 1.70, 3 at 1.94 to 2.07 and 1 at 2.50 Å, the nearest two 105° apart) [VO₆ octahedron, uneven bonds, angles 69 to 108°]", "O1": "2 Cr at 2.01 Å and 2 V at 2.07 Å", "O2": "1 V at 1.60 Å and 3 Rb (1 at 2.91, 1 at 2.94 and 1 at 3.03 Å)", "O3": "1 V at 1.70 Å, 1 Cr at 1.95 Å (V–O–Cr 111°) and 2 Rb at 3.14 and 3.21 Å", "O4": "3 V (1 at 1.94, 1 at 1.95 and 1 at 2.50 Å), 1 Cr at 1.99 Å and 1 Rb at 3.42 Å"}, "shortest_distances_of_other_pairs_Å": {"Cr–V": 3.01, "V–V": 3.04, "Cr–Cr": 3.43, "Rb–Rb": 3.59, "Rb–V": 3.6}, "lowest_mixture_of_other_formulas": [{"formula": "Rb3V5O14", "space_group": "P31m", "share_of_atoms": 0.667, "formation_energy_eV_per_atom": -2.413, "structure_is_from": "the Materials Project"}, {"formula": "CrVO4", "space_group": "Cmcm", "share_of_atoms": 0.182, "formation_energy_eV_per_atom": -2.367, "structure_is_from": "the Materials Project"}, {"formula": "Cr2O3", "space_group": "R-3c", "share_of_atoms": 0.151, "formation_energy_eV_per_atom": -2.375, "structure_is_from": "the Materials Project"}], "energy_above_that_mixture_meV_per_atom": 4}, "notes_on_the_results": {"notes": ["Through its 6 O, Cr shares edges with 4 V, and corners with 2 Cr (Cr–O–Cr 117°) and 4 V. Through its 6 O, V shares a face with 1 V, edges with 2 Cr and 1 V, and corners with 2 Cr and 2 V (V–O–V 124°). That count leaves out Rb.", "The relaxed crystal is itself among the listed phases, one from the Materials Project, and the Materials Project or the COD lists a sample in its space group.", "The magnetic order is undecided, since the lowest states are too close to rank with confidence.", "Occupations of the d shells' natural orbitals, out of 1 for each spin, with U = 1 eV on Cr and 1 eV on V: Cr, majority 0.98, 0.97, 0.95, 0.32, 0.30 and minority 0.25, 0.23, 0.10, 0.09, 0.07; V, majority 0.39, 0.36, 0.32, 0.31, 0.28 and minority 0.38, 0.35, 0.31, 0.30, 0.22.", "The band gap runs from the top of the valence bands at the zone-boundary point k = (0.5, 0.5, −0.5) in the majority spin to the bottom of the conduction bands at the zone-boundary point k = (0, 0.5, 0) in the other. The least direct gap within one spin lies at Γ. Here k is in the reciprocal axes of the conventional cell."]}, "run_times": {"relaxation_and_ground_state": ["The learned potential PET-OMat, first guess at the structure, which DFT may not use (22 atoms): 15 s on 4 vCPUs (AMD EPYC).", "r²SCAN+U single point, 7 runs (22 atoms): from 15 s (36 k-points, spin-polarised, light settings) to 26 s (40 k-points, spin-polarised, light settings) on 4 vCPUs (AMD EPYC), summing to 2.5 min.", "r²SCAN+U single point, 18 runs (spin-polarised): from 7 s (22 atoms, 36 k-points, light settings) to 2.8 min (88 atoms, 48 k-points) on 16 vCPUs, summing to 9.9 min.", "r²SCAN+U relaxation (22 atoms, 36 k-points, spin-polarised, 8 steps): 18 s on 16 vCPUs (AMD EPYC).", "r²SCAN+U single point with band energies, 3 runs (22 atoms, 192 k-points, spin-polarised): from 29 s (bands at 10 k-points) to 35 s (bands at 95 k-points) on 16 vCPUs (AMD EPYC), summing to 95 s.", "Together these used 3.3 vCPU-hours."]}}